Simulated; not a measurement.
{"formula": "Ba2Rh3AgBi4", "space_group": "P-4m2", "property": "plasma frequency and Fermi velocity", "method": {"name": "r²SCAN+rVV10", "program": "The DFT code and BoltzTraP2 26.3.1", "known_error": "In our tests on 28 metals, its plasma frequencies missed the measured ones by 13% in the median and were mostly too high, most of all in the magnets Fe and FeSn, at 1.7 and 2.6 times the measured."}, "notes": ["BoltzTraP2 interpolated the bands from 544 irreducible k-points. The sums over the Fermi surface are at 300 K, without spin–orbit coupling. The plasma frequency is Drude's, unscreened. All electrons are taken to have one mean free path λ, which isn't calculated. Correlations that make electrons heavier are left out."], "values": {"plasma_frequency_eV": 3.74, "rms_fermi_velocity_1e5_m_per_s": 4.64, "resistivity_times_mean_free_path_1e-16_ohm_m2": 16.9, "lowest_plasma_frequency_eV": 2.69, "highest_plasma_frequency_eV": 4.17, "resistivity_times_mean_free_path_along_best_axis_1e-16_ohm_m2": 13.8, "resistivity_times_mean_free_path_along_worst_axis_1e-16_ohm_m2": 31.5}, "structure": {"cell": {"a": 4.879, "c": 10.718}, "sites": [["Ba", "2g", 0, 0.5, 0.2468], ["Rh", "1a", 0, 0, 0], ["Rh", "2g", 0, 0.5, 0.6167], ["Ag", "1b", 0.5, 0.5, 0], ["Bi", "1c", 0.5, 0.5, 0.5], ["Bi", "1d", 0, 0, 0.5], ["Bi", "2g", 0, 0.5, 0.8682]], "relaxed_in": "r²SCAN+rVV10", "starting_structure": "a calculated one from the Alexandria database"}, "ground_state": {"method": "r²SCAN+rVV10", "program": "dft", "energy_above_hull_meV_per_atom": 60, "magnetic_order": "none"}, "notes_on_the_results": {"notes": ["The plasma frequency is 4.17 eV in the ab plane and 2.69 along c, with a root mean square of 3.74. On their own k-mesh, these sums have 0.64 states per eV and atom at the Fermi level.", "The resistivity times λ is 13.8 × 10⁻¹⁶ Ω m² in the ab plane and 31.5 along c, with a harmonic mean of 16.9."]}, "run_times": {"this_property": ["r²SCAN+rVV10 single point with band energies, 7 runs (10 atoms, 192 k-points): from 12 s (bands at 40 k-points) to 50 s (bands at 320 k-points) on 16 vCPUs (AMD EPYC), summing to 3.6 min.", "BoltzTraP2, band interpolation and Boltzmann transport, 4 runs (10 atoms, 7 bands): from 4 s (40 irreducible k-points) to 6 s (544 irreducible k-points) on 4 vCPUs (AMD EPYC), summing to 21 s.", "Together these used 59 vCPU-minutes."]}}